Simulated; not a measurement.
{"formula": "Bi2Mo2O9", "space_group": "P2_1/c", "property": "relaxed structure and ground state", "method": {"name": "revPBE+D3", "program": "dft", "in_general": "The crystal is relaxed with density functional theory in a plane-wave PAW code, using revPBE+D3, with spin. That is revPBE, a GGA functional, with the D3(BJ) correction for dispersion forces. DFT starts from a learned potential's guess (PET-MAD or PET-OMat) where that lies near the starting structure, and from the starting structure too where the guess goes far. A few collinear magnetic orders are tried wherever a moment survives, and the relaxation keeps the starting symmetry unless such an order lowers it. All this is at 0 K, for perfectly ordered crystals, without zero-point energy, spin–orbit coupling or a Hubbard U.", "caveats": ["Spin–orbit coupling, which is left out, may narrow this gap. In our tests on 266 insulators with bismuth, pooled over methods from PBE and r²SCAN to hybrids and G₀W₀, it took 0.45 eV off the gap in the median, and up to 1.7."]}, "caution": "Some of these results are doubtful; see the notes after them.", "values": {"volume_Å3_per_atom": 14.9, "density_g_per_cm3": 6.46, "formation_energy_eV_per_atom": -1.686, "band_gap_eV": 2.68, "least_direct_gap_eV": 2.71, "magnetic_order": "none"}, "structure": {"cell": {"a": 11.91, "b": 10.85, "c": 16.875, "beta": 134.73}, "sites": [["Bi", "4e", 0.0035, 0.1238, 0.2451], ["Bi", "4e", 0.3383, 0.6242, 0.2527], ["Bi", "4e", 0.3446, 0.6216, 0.6022], ["Bi", "4e", 0.3576, 0.1185, 0.6003], ["Mo", "4e", 0.0032, 0.6248, 0.9201], ["Mo", "4e", 0.0058, 0.6272, 0.5882], ["Mo", "4e", 0.3295, 0.6236, 0.9182], ["Mo", "4e", 0.3355, 0.1302, 0.9186], ["O", "4e", 0.0853, 0.2408, 0.6823], ["O", "4e", 0.0844, 0.5054, 0.9007], ["O", "4e", 0.0941, 0.0058, 0.9074], ["O", "4e", 0.0962, 0.745, 0.6933], ["O", "4e", 0.1395, 0.201, 0.0398], ["O", "4e", 0.1504, 0.054, 0.5993], ["O", "4e", 0.1585, 0.5629, 0.6037], ["O", "4e", 0.1672, 0.6891, 0.0564], ["O", "4e", 0.2094, 0.5128, 0.81], ["O", "4e", 0.216, 0.2508, 0.9005], ["O", "4e", 0.2187, 0.745, 0.909], ["O", "4e", 0.2218, 0.009, 0.8188], ["O", "4e", 0.4343, 0.5476, 0.0465], ["O", "4e", 0.4452, 0.0632, 0.0544], ["O", "4e", 0.4537, 0.6938, 0.9055], ["O", "4e", 0.4534, 0.1884, 0.9002], ["O", "4e", 0.4701, 0.7372, 0.7524], ["O", "4e", 0.4767, 0.0037, 0.7488]], "relaxed_in": "revPBE+D3", "starting_structure": "a measured one from the Crystallography Open Database", "before_relaxation": {"space_group": "P2_1/c", "cell": {"a": 11.899, "b": 10.813, "c": 16.86, "beta": 134.76}, "sites": [["Bi", "4e", 0.0027, 0.1232, 0.2441], ["Bi", "4e", 0.3408, 0.6228, 0.253], ["Bi", "4e", 0.345, 0.6229, 0.6033], ["Bi", "4e", 0.3566, 0.1209, 0.6002], ["Mo", "4e", 0.0053, 0.625, 0.9216], ["Mo", "4e", 0.0079, 0.6272, 0.5893], ["Mo", "4e", 0.3301, 0.623, 0.9173], ["Mo", "4e", 0.3365, 0.1321, 0.9209], ["O", "4e", 0.075, 0.241, 0.674], ["O", "4e", 0.079, 0.505, 0.899], ["O", "4e", 0.091, 0.006, 0.907], ["O", "4e", 0.098, 0.74, 0.694], ["O", "4e", 0.137, 0.2, 0.038], ["O", "4e", 0.143, 0.056, 0.595], ["O", "4e", 0.158, 0.563, 0.605], ["O", "4e", 0.168, 0.687, 0.056], ["O", "4e", 0.211, 0.512, 0.808], ["O", "4e", 0.214, 0.249, 0.899], ["O", "4e", 0.22, 0.743, 0.909], ["O", "4e", 0.227, 0.011, 0.823], ["O", "4e", 0.432, 0.546, 0.044], ["O", "4e", 0.436, 0.066, 0.053], ["O", "4e", 0.449, 0.692, 0.903], ["O", "4e", 0.453, 0.187, 0.903], ["O", "4e", 0.467, 0.739, 0.752], ["O", "4e", 0.472, 0.007, 0.745]]}}, "measured": ["The calculation began from the structure of COD 1529758 (Chen and Sleight, Journal of Solid State Chemistry, 1986)."], "notes_on_the_results": {"notes": ["Relaxed Bi₂Mo₂O₉: space group P2_1/c, 104 atoms in the primitive cell, 14.90 Å³ per atom, 6.46 g/cm³", "Neighbours: Bi1 has 8 O at 2.37 to 2.52 Å [BiO₈ square antiprism]. Bi2 has 8 O at 2.18 to 2.73 Å. Bi3 and Bi4 have 8 O at 2.20 to 2.88 Å. Mo1, Mo2, Mo3 and Mo4 have 4 O at 1.74 to 1.81 Å [MoO₄ tetrahedron, angles 106 to 117°]. O1, O7, O9, O13 and O16 have 1 Mo at 1.75 to 1.79 Å and 1 Bi at 2.32 to 2.54 Å (Mo–O–Bi 132 to 142°). O2, O3, O10, O11 and O14 have 1 Mo at 1.78 to 1.81 Å and 2 Bi (1 at 2.40 to 2.50 and 1 at 2.73 to 2.88 Å). O4, O6, O8, O12 and O15 have 1 Mo at 1.79 to 1.81 Å and 2 Bi at 2.46 to 2.73 Å. O5 has 1 Mo at 1.74 Å and 1 Bi at 2.81 Å (Mo–O–Bi 129°). O17 and O18 have 3 Bi at 2.18 to 2.23 Å. The shortest Bi–Bi distance is 3.57 Å, Bi–Mo 3.81 Å and Mo–Mo 3.86 Å.", "Formation energy: −1.686 eV per atom, from rhombohedral Bi (space group R-3m), bcc Mo (space group Im-3m) and O₂ molecules.", "D3's coefficients for Mo aren't steady in this crystal. As its lengths go from 85% to 102%, their change moves D3's energy by 82 meV per atom, by the program s-dftd3. In our tests of HSE06+D3, crystals in which it moved by over 8 meV per atom typically came out 2% larger in volume than in r²SCAN+rVV10, and others 3% smaller. So this cell and its energy may be false.", "Magnetism: no moments survive from a start with parallel spins.", "Band gap (revPBE+D3): 2.68 eV, indirect, from the zone-boundary point k = (0, 0, 0.5) to a point near k = (0, 0, 0.17). At their nearest, the two edges' k-points lie 0.17 Å⁻¹ apart. The least direct gap is 2.71 eV, at a point near k = (0, 0, 0.28). Spin–orbit coupling, which is left out, may narrow this gap. In our tests on 266 insulators with bismuth, pooled over methods from PBE and r²SCAN to hybrids and G₀W₀, it took 0.45 eV off the gap in the median, and up to 1.7. Here k is in the reciprocal axes of the conventional cell."], "on_the_method": {"caveats": ["D3's coefficients for Mo aren't steady in this crystal. As its lengths go from 85% to 102%, their change moves D3's energy by 82 meV per atom, by the program s-dftd3. In our tests of HSE06+D3, crystals in which it moved by over 8 meV per atom typically came out 2% larger in volume than in r²SCAN+rVV10, and others 3% smaller. So this cell and its energy may be false.", "D3's coefficients change steeply with this crystal's size, which may have given it a false cell, energy, modulus or magnetic order."]}}, "run_times": {"this_calculation": ["The learned potential PET-MAD, first guess at the structure, which DFT may not use (104 atoms): 50 s on 4 vCPUs (AMD EPYC).", "revPBE+D3 single point, 2 runs (104 atoms): 33 s (8 k-points, spin-polarised) and 47 s (36 k-points) on 16 vCPUs (AMD EPYC).", "revPBE+D3 relaxation (104 atoms, 8 k-points, 8 steps): 58 s on 16 vCPUs (Intel Xeon).", "revPBE+D3 single point with band energies, 3 runs (104 atoms, 8 k-points): from 45 s (bands at 10 k-points) to 5.0 min (bands at 52 k-points) on 16 vCPUs, summing to 7.1 min.", "s-dftd3, D3 dispersion energies at several volumes (104 atoms): 2 s on 4 vCPUs (AMD EPYC).", "Together these used 2.6 vCPU-hours."]}}